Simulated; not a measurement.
{"formula": "Ca5Sn2As6", "space_group": "Pbam", "property": "dielectric response", "method": {"name": "r²SCAN perturbation theory for the field, and r²SCAN+rVV10 finite displacements for the vibrations, at 0 K", "program": "dft", "known_error": "In our tests against measurements, in r²SCAN, electronic permittivities of main-group and closed-shell compounds were typically 4% too high (65 crystals), and static ones under 20 were 4% off (85, mostly measured at room temperature)."}, "notes": ["In our tests on crystals that have gaps under 1.5 eV and no Pb or Bi, the electronic permittivity was up to 40% off.", "The indices and the reflectance, at normal incidence, hold well below the gap and above the vibrations, and the polarisability is by Clausius and Mossotti's relation. A single permittivity is a mean over directions, and the single index and the reflectance follow from the mean electronic permittivity. The principal indices are listed lowest first, and the birefringence is their spread.", "Tensors have x along a and y in the plane of a and b, and a Born tensor is that of the atom at its site's listed position, with a row for each direction of the field. An element's sites are numbered in the structure's order.", "The listed frequencies are harmonic, at Γ and transverse, with each degenerate set given once. Stability away from Γ wasn't calculated.", "The values leave out spin–orbit coupling."], "caution": "Some of these results are doubtful; see the notes after them.", "values": {"static_permittivity": 19.4, "electronic_permittivity": 11.1, "ionic_permittivity": 8.34, "refractive_index": 3.33, "principal_refractive_indices": [3.255, 3.304, 3.418], "birefringence": 0.163, "reflectance_below_the_gap": 0.289, "electronic_polarisability_Å3_per_formula_unit": 60.8, "static_permittivity_tensor": [[20.6, 0, 0], [0, 19.6, 0], [0, 0, 18.0]], "electronic_permittivity_tensor": [[10.9, 0, 0], [0, 11.7, 0], [0, 0, 10.6]], "born_charges_e": [{"site": "Ca1", "mean": 1.97, "tensor": [[2.85, -0.35, 0], [-0.42, 0.99, 0], [0, 0, 2.08]]}, {"site": "Ca2", "mean": 2.35, "tensor": [[1.97, 0.01, 0], [0.69, 2.99, 0], [0, 0, 2.08]]}, {"site": "Ca3", "mean": 2.75, "tensor": [[2.9, -0.18, 0], [-0.49, 2.72, 0], [0, 0, 2.63]]}, {"site": "Sn", "mean": 2.14, "tensor": [[2.63, -0.45, 0], [-0.61, 1.43, 0], [0, 0, 2.38]]}, {"site": "As1", "mean": -2.25, "tensor": [[-2.29, 0.4, 0], [0.45, -2.18, 0], [0, 0, -2.26]]}, {"site": "As2", "mean": -3.09, "tensor": [[-3.84, 0.07, 0], [-0.39, -2.51, 0], [0, 0, -2.92]]}, {"site": "As3", "mean": -2.89, "tensor": [[-2.8, 0.27, 0], [0.34, -2.94, 0], [0, 0, -2.94]]}], "infrared_active_frequencies_cm-1": [55, 67, 78, 79, 87, 97, 99, 101, 117, 118, 121, 126, 136, 141, 153, 155, 160, 162, 169, 176, 181, 184, 186, 202, 206, 211, 219, 225, 238, 245, 250, 254], "permittivity_that_each_adds": [0.09, 0.23, 0.06, 0.01, 0.01, 0.05, 0.01, 0.06, 0.77, 0.52, 0.19, 0.0, 0.13, 0.09, 0.12, 0.19, 1.38, 1.25, 0.18, 0.31, 0.01, 0.39, 1.24, 0.25, 0.04, 0.36, 0.0, 0.35, 0.0, 0.0, 0.02, 0.03], "other_optical_frequencies_cm-1": [50, 50, 50, 51, 61, 64, 72, 72, 80, 83, 86, 87, 94, 102, 104, 116, 117, 119, 123, 125, 126, 127, 135, 156, 156, 172, 173, 176, 182, 182, 183, 184, 200, 201, 202, 206, 208, 211, 217, 230, 237, 241, 246], "highest_polar_longitudinal_frequency_cm-1": 258}, "structure": {"cell": {"a": 11.806, "b": 13.577, "c": 4.124}, "sites": [["Ca", "2a", 0, 0, 0], ["Ca", "4g", 0.1234, 0.2396, 0], ["Ca", "4g", 0.128, 0.5656, 0], ["Sn", "4h", 0.2141, 0.8927, 0.5], ["As", "4g", 0.1259, 0.7982, 0], ["As", "4h", 0.0674, 0.3877, 0.5], ["As", "4h", 0.1693, 0.0808, 0.5]], "relaxed_in": "r²SCAN+rVV10", "starting_structure": "a calculated one from the Materials Project"}, "ground_state": {"method": "r²SCAN+rVV10", "program": "dft", "energy_above_hull_meV_per_atom": 0, "magnetic_order": "none"}, "notes_on_the_results": {"notes": ["The least direct gap is only 0.64 eV in r²SCAN+rVV10, whose gaps are usually too narrow, so the electronic permittivity and the figures that grow with it may be too large. In our tests r²SCAN's ε∞ was 7% above measurement in GaAs, but 29% in Cu₂O, whose band edge has d states.", "Of the 8.34 that the ions add to the mean permittivity, 1.38 comes from the vibration at 160 cm⁻¹ (kinetic energy 73% Ca and 25% As), 1.25 from that at 162 cm⁻¹ (75% Ca and 21% As) and 1.24 from that at 186 cm⁻¹ (68% Ca and 32% As). The lowest vibration that adds 0.1 or more is at 67 cm⁻¹ (71% As, 17% Ca and 13% Sn), and adds 0.23. The polar vibrations' mean frequency, weighted by what each adds and taken over inverse squares, is 144 cm⁻¹. That leaves out those under 67 cm⁻¹, which together add only 0.09.", "The lowest optical vibration's kinetic energy is 51% As, 36% Sn and 13% Ca, and the highest one's 48% Ca, 30% As and 23% Sn.", "The structure's symmetry forbids piezoelectricity.", "The remaining notes are on the crystal's structure and ground state.", "At its size, the gap in r²SCAN+rVV10 is typically 20 to 40% too narrow, by our tests, and can be under half the real one."]}, "run_times": {"this_property": ["r²SCAN+rVV10 finite-difference Γ-point phonons with their ground state (26 atoms, 72 k-points): 22 min on 16 vCPUs (Intel Xeon).", "r²SCAN DFPT permittivity and Born charges with their ground state (26 atoms, 72 k-points, further k-points of its own for the field's response): 5.9 min on 16 vCPUs (AMD EPYC).", "Together these used 7.3 vCPU-hours."]}}